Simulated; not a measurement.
{"formula": "SnS2", "space_group": "P6_3mc", "property": "point defect", "of": {"defect": "Sn on S's site", "site": ["S", "2a", 0, 0, 0.1227]}, "method": {"name": "HSE06 supercell at one k-point, with the atoms held where r²SCAN+rVV10 left them after a search in PBEsol, and corrected for its size", "program": "VASP 6.6.1, with our DFT code for the band gap and the permittivities, and pydefect 0.10.1 for the correction", "known_error": "This sort of defect wasn't checked systematically, but donors' levels deeper than 0.1 eV were 0.3 eV from measured ones on average, and anion vacancies' 0.5 eV."}, "notes": ["Charges from +4 to −2 were calculated, in a supercell of 54 atoms whose images lie 11.0 Å apart. There, at one mean-value k-point, away from Γ, VASP relaxed 20 defect structures with PBEsol, and then, with r²SCAN+rVV10, the best at each charge that the defect held. A relaxation stops, often at its first step in the second functional, once it is predicted to gain under 4 meV more in the first or 8 meV in the second, and that gain is counted. One that runs out of steps may have up to 50 meV left. The size correction (after Kumagai and Oba) uses a static permittivity of 5.5 to 16.8 by axis. Of two sites it is on the one that is lowest at a charge of −2, by 0.17 eV in PBEsol. Its other charges were started only there, and on another site its levels may differ.", "VASP then ran HSE06 on six of the defect's structures and on the perfect cell, with the atoms held. Those are the states that were stable in r²SCAN or might become so, and the hybrid hasn't tested any other charge. The valence-band top is the perfect cell's highest level, moved by r²SCAN's step from its k-point to the true top, and the gap of 2.2 eV is HSE06's by our DFT code. These values leave out spin–orbit coupling, which hardly changes the ground state's gap.", "The remaining notes are on the crystal's structure and ground state.", "The gap in r²SCAN+rVV10 is typically 20 to 30% too narrow, by our tests."], "caution": "Some of these results are doubtful; see the notes after them.", "values": {"host_band_gap_eV": 2.15, "stable_charges": [4, 2, 0], "further_charges_may_be_stable": true, "transition_levels": [{"charges": "+4/+2", "above_valence_band_eV": 1.51, "below_conduction_band_eV": 0.64}, {"charges": "+2/0", "above_valence_band_eV": 1.85, "below_conduction_band_eV": 0.3}]}, "structure": {"cell": {"a": 3.661, "c": 11.943}, "sites": [["Sn", "2b", "1/3", "2/3", 0], ["S", "2a", 0, 0, 0.1227], ["S", "2b", "1/3", "2/3", 0.3774]], "relaxed_in": "r²SCAN+rVV10", "starting_structure": "a calculated one from the Materials Project"}, "ground_state": {"method": "r²SCAN+rVV10", "program": "our DFT code", "energy_above_hull_meV_per_atom": 0, "magnetic_order": "none"}, "notes_on_the_results": {"notes": ["As the Fermi level rises through the gap, the defect's charge goes from +4 to +2, then 0. (+4/+2) lies 1.51 eV above the valence-band top and 0.64 eV below the conduction-band bottom. It takes more than one electron at once, but there the charge +3 lies 0.08 eV higher, so near that a negative U isn't shown. (+2/0) lies 1.85 eV above the valence-band top and 0.30 eV below the conduction-band bottom. It takes more than one electron at once (negative U), and there the charge +1 lies 0.15 eV higher. No negative state was found to be stable in the gap (though the crossing (0/−2) lies only 0.14 eV inside the conduction band).", "Counting from the valence-band top, the study from r²SCAN+rVV10's energies, in the same gap, has (+4/+2) at 1.47 eV; (+2/0) at 1.79 eV. Not all of that study's levels are settled.", "At a charge of 0, it has 3 S at 2.84 to 2.92 Å and 2 Sn at 3.05 Å, where S had 3 Sn at 2.57 Å (of which 1 Sn is now 3.74 Å away), and lies 1.0 Å off the site. At a charge of +2, it has 3 S at 2.67 to 2.72 Å, where S had 3 Sn at 2.57 Å (of which 3 Sn are now 3.26 to 3.90 Å away), and lies 1.3 Å off the site. At a charge of +4, it has 3 S at 2.58 Å, where S had 3 Sn at 2.57 Å (of which 3 Sn are now 3.81 to 3.84 Å away), and lies 1.4 Å off the site.", "Not every starting structure settled in the search for a distortion that traps an electron at a charge of +2, so a lower state at a charge of +1 may have been missed.", "No charge more positive than +4 was calculated, though it may reach one, so a level may be missing. Only the nearest neighbours are listed, so longer bonds may be left out."]}, "run_times": {"this_property": ["Our DFT code, r²SCAN single point, 2 runs (6 atoms): 9 s (98 k-points) and 13 s (400 k-points) on 4 vCPUs (Intel Xeon).", "Our DFT code, r²SCAN single point with band energies, 4 runs (6 atoms): from 7 s (192 k-points, bands at 4 k-points) to 19 s (98 k-points, bands at 64 k-points) on 4 vCPUs, summing to 45 s.", "Our DFT code, HSE06 single point with band energies (6 atoms, 98 k-points, bands at 4 k-points): 38 s on 16 vCPUs (AMD EPYC).", "Our DFT code, r²SCAN DFPT Γ-point phonons, permittivity and Born charges with their ground state (6 atoms, 192 k-points, further k-points of its own for the field's response): 18 s on 16 vCPUs (AMD EPYC).", "pydefect, finite-size charge corrections, 27 runs: 2 to 4 s each on 4 vCPUs (AMD EPYC), summing to 65 s.", "Its runs, timed or not, include those on the perfect crystal, and the semilocal search for the defect's structures."]}}